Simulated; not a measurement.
{"formula": "Ba2CaNi3F12", "space_group": "R-3m", "property": "phonon spectrum", "method": {"name": "harmonic phonons by finite displacements in r²SCAN+U", "program": "Our DFT code for the forces and phonopy 4.13 for the interpolation, with our own scripts for the force constants and sums", "known_error": "In our tests of r²SCAN, 11 of 136 crystals with a measured structure had an imaginary mode, and in 7 crystals whose lowest mode was at 20i to 73i cm⁻¹, VASP's lay within 9 cm⁻¹ of it."}, "notes": ["The force constants are from frozen waves at 6 distinct wavevectors, on a superlattice that is at least 13 Å across.", "Its magnetic state has less symmetry than its space group, as has any distortion that comes with it, which can split modes, and where it makes two kinds of one named point, the softer is listed.", "The LO–TO splitting is from Born charges and ε∞ found by perturbation theory in our DFT code with PBEsol+U, on the crystal as relaxed in PBEsol+U, with a U of 6.2 eV on Ni, so the longitudinal modes and the highest frequency are less sure than the rest.", "The zone's boundary is listed only where a wave doubles the cell.", "The forces are those of its calculated ferrimagnetic order at 0 K.", "The dispersion's lines are in the reciprocal axes of the conventional cell, and run from Γ up to the wave that doubles the primitive cell. A point with * is interpolated, which is least sure for the lowest branches, and can make a real mode imaginary. At ζ = 0 the longitudinal modes have their shift for that direction. The moments make some equivalent directions unlike. Each line is only one of those, and its indices don't say which.", "A negative frequency is an imaginary one.", "Wavevectors q are in the reciprocal axes of the conventional cell.", "The remaining notes are on the crystal's structure and ground state.", "In our tests on five chlorides and bromides, the gap in r²SCAN with a U was up to 1.5 eV too narrow. We have tested no fluoride, whose gap may be several eV too narrow.", "r²SCAN+U can choose the wrong magnetic order, or give one to a crystal that really has none."], "caution": "Some of these results are doubtful; see the notes after them.", "values": {"has_imaginary_modes": true, "most_imaginary_frequency_cm-1": -93, "most_imaginary_at": "q = (0, 1/2, 1)", "highest_frequency_cm-1": 566, "optical_frequencies_at_gamma_cm-1": [-55, 19, 24, 29, 29, 65, 65, 95, 114, 114, 114, 125, 148, 152, 159, 160, 171, 173, 174, 174, 196, 198, 199, 213, 213, 213, 213, 236, 242, 257, 258, 261, 276, 276, 287, 316, 348, 354, 354, 375, 376, 391, 392, 414, 417, 420, 498, 498, 531, 540, 541], "frequencies_at_zone_boundary_cm-1": {"q = (0, 1/2, 1)": [-93, -64, 20, 35, 56, 58, 63, 77, 86, 87, 93, 99, 110, 129, 133, 145, 146, 151, 154, 165, 169, 172, 174, 192, 196, 202, 224, 229, 233, 234, 244, 252, 253, 256, 256, 290, 291, 302, 323, 327, 346, 356, 371, 382, 389, 393, 410, 426, 459, 465, 516, 522, 561, 562], "q = (1/2, 0, 1/2)": [-80, -62, -56, 43, 56, 62, 69, 78, 83, 83, 96, 99, 107, 120, 139, 145, 147, 154, 156, 159, 163, 182, 190, 192, 196, 200, 207, 211, 225, 235, 236, 251, 258, 267, 273, 279, 289, 316, 324, 331, 338, 355, 358, 386, 387, 394, 399, 446, 459, 465, 516, 526, 559, 562], "q = (0, 0, 3/2)": [-65, -64, 32, 55, 56, 56, 56, 68, 70, 81, 81, 121, 121, 128, 132, 133, 140, 158, 159, 167, 183, 193, 194, 196, 196, 198, 202, 203, 211, 229, 230, 252, 258, 262, 263, 278, 278, 298, 320, 352, 352, 369, 372, 375, 385, 385, 417, 450, 461, 498, 499, 531, 540, 541]}, "dispersion_cm-1": {"(ζ, 0, 0)": {"ζ = 0": [-55, 0, 0, 0, 19, 24, 29, 65, 65, 83, 95, 114, 114, 125, 125, 148, 152, 160, 162, 171, 173, 174, 174, 195, 199, 204, 213, 213, 213, 233, 236, 242, 257, 258, 261, 276, 287, 304, 316, 348, 354, 354, 375, 376, 392, 414, 417, 420, 424, 498, 531, 539, 540, 541], "ζ = 3/4*": [-73, -62, -33, 33, 48, 58, 63, 72, 82, 96, 99, 105, 112, 122, 127, 141, 143, 159, 162, 166, 169, 180, 181, 193, 193, 199, 209, 219, 227, 239, 241, 244, 252, 255, 273, 277, 292, 296, 309, 354, 354, 359, 363, 379, 385, 392, 419, 432, 448, 489, 520, 521, 550, 553], "ζ = 3/2": [-93, -65, 19, 34, 56, 57, 63, 77, 87, 87, 93, 99, 111, 129, 134, 145, 146, 151, 154, 164, 170, 173, 174, 192, 196, 201, 223, 229, 233, 234, 243, 252, 253, 256, 256, 289, 290, 304, 324, 329, 347, 357, 370, 382, 387, 393, 410, 427, 460, 465, 516, 522, 560, 562]}, "(ζ, ζ, 0)": {"ζ = 0": [-55, 0, 0, 0, 19, 24, 29, 65, 65, 83, 95, 114, 114, 125, 125, 148, 152, 160, 162, 171, 173, 174, 174, 195, 199, 204, 213, 213, 213, 233, 236, 242, 257, 258, 261, 276, 287, 304, 316, 348, 354, 354, 375, 376, 392, 414, 417, 420, 424, 498, 531, 539, 540, 541], "ζ = 1/3*": [-89, -62, 5, 37, 55, 62, 63, 67, 74, 81, 103, 107, 115, 119, 121, 147, 147, 152, 157, 159, 171, 181, 187, 191, 195, 197, 213, 223, 228, 237, 238, 244, 249, 267, 274, 290, 295, 304, 314, 333, 347, 352, 365, 383, 384, 391, 410, 431, 473, 477, 478, 547, 550, 566], "ζ = 1/2": [-93, -64, 20, 35, 56, 58, 63, 77, 86, 87, 93, 99, 110, 129, 133, 145, 146, 151, 154, 165, 169, 172, 174, 192, 196, 202, 224, 229, 233, 234, 244, 252, 253, 256, 256, 290, 291, 302, 323, 327, 346, 356, 371, 382, 389, 393, 410, 426, 459, 465, 516, 522, 561, 562]}, "(0, 0, ζ)": {"ζ = 0": [0, 0, 0, 19, 24, 29, 29, 41, 65, 65, 95, 114, 114, 125, 148, 150, 152, 159, 160, 171, 173, 174, 174, 199, 199, 213, 213, 213, 213, 215, 236, 243, 257, 258, 263, 276, 276, 287, 316, 354, 354, 369, 375, 376, 391, 392, 417, 420, 494, 498, 498, 531, 540, 541], "ζ = 3/4*": [-56, -55, 33, 34, 38, 63, 64, 66, 66, 70, 81, 103, 115, 116, 145, 158, 159, 160, 163, 163, 172, 183, 183, 186, 187, 205, 208, 208, 228, 232, 232, 245, 255, 256, 261, 279, 279, 300, 311, 352, 353, 372, 376, 379, 386, 386, 417, 428, 484, 498, 498, 531, 540, 541], "ζ = 3/2": [-65, -64, 32, 55, 56, 56, 56, 68, 70, 81, 81, 121, 121, 128, 132, 133, 140, 158, 159, 167, 183, 193, 194, 196, 196, 198, 202, 203, 211, 229, 230, 252, 258, 262, 263, 278, 278, 298, 320, 352, 352, 369, 372, 375, 385, 385, 417, 450, 461, 498, 499, 531, 540, 541]}}, "density_of_states": {"bin_width_cm-1": 40, "percent_of_modes": [2, 9, 9, 10, 12, 10, 8, 7, 6, 8, 4, 3, 3, 5, 1], "percent_imaginary": 5.1}, "mean_frequency_cm-1": null, "zero_point_energy_meV_per_atom": null, "vibrational_entropy_J_per_K_mol_atoms": null, "isochoric_heat_capacity_J_per_K_mol_atoms": null}, "structure": {"cell": {"a": 7.212, "c": 16.777}, "sites": [["Ba", "6c", 0, 0, 0.3883], ["Ca", "3a", 0, 0, 0], ["Ni", "9d", 0.5, 0, 0.5], ["F", "18h", 0.1375, 0.8625, 0.1411], ["F", "18h", 0.1486, 0.8514, 0.7141]], "relaxed_in": "r²SCAN+U (U = 2.4 eV on Ni)", "starting_structure": "a calculated one from the Alexandria database"}, "ground_state": {"method": "r²SCAN+U", "program": "our DFT code", "energy_above_hull_meV_per_atom": 92, "magnetic_order": "ferrimagnetic", "kind_of_order_is_decided_in_this_method": false}, "notes_on_the_results": {"notes": ["There are imaginary modes at 6 of the 6 wavevectors that were calculated. The lowest calculated mode is 93i cm⁻¹ at q = (0, 1/2, 1). It has 88% of its kinetic energy on F. F moves furthest. So the crystal would distort at 0 K, unless zero-point motion prevents it. Heat can make such a structure stable, which harmonic phonons can't show.", "The optical frequencies at Γ are without the shift of the longitudinal modes, which takes none above the highest.", "The sums over the modes don't count as values, since they need every mode to be real. With every imaginary mode, which is 5.1% of all, taken as a real one of the same size, the sums over the zone give a mean frequency of 239 cm⁻¹, a zero-point energy of 44.5 meV per atom, and at 298 K an entropy of 28.8 and a heat capacity of 21.8 J/(K·mol of atoms).", "The remaining notes are on the crystal's structure and ground state.", "The magnetic order is undecided, since the lowest states are too close to rank with confidence."]}, "run_times": {"this_property": ["Our DFT code, r²SCAN+U single point (18 atoms, 48 k-points, spin-polarised): 56 s on 4 vCPUs (Intel Xeon).", "Our DFT code, r²SCAN+U single point, 146 runs (spin-polarised): from 15 s (18 atoms, 48 k-points) to 2.6 min (36 atoms, 24 k-points) on 16 vCPUs, summing to 1.8 h.", "Our DFT code, PBEsol+U single point (18 atoms, 50 k-points, spin-polarised): 22 s on 4 vCPUs (Intel Xeon).", "Our DFT code, PBEsol+U single point (18 atoms, 150 k-points, spin-polarised): 14 s on 16 vCPUs (AMD EPYC).", "Our DFT code, PBEsol+U relaxation (18 atoms, 50 k-points, spin-polarised, 6 steps): 11 s on 16 vCPUs (AMD EPYC).", "Our DFT code, PBEsol+U single point with band energies, 2 runs (18 atoms, 150 k-points, spin-polarised): 17 s (bands at 42 k-points) and 24 s (bands at 79 k-points) on 16 vCPUs (AMD EPYC).", "Our DFT code, PBEsol+U DFPT permittivity and Born charges with their ground state (18 atoms, 48 k-points, further k-points of its own for the field's response, spin-polarised): 43 s on 16 vCPUs (Intel Xeon).", "phonopy, phonon spectrum and thermal properties from given force constants (18 atoms): 5 s on 4 vCPUs (AMD EPYC).", "phonopy, phonon density of states from given force constants (18 atoms): 3 s on 4 vCPUs (AMD EPYC).", "phonopy, phonon dispersion from given force constants (18 atoms): 2 s on 4 vCPUs (AMD EPYC).", "Together these used 29 vCPU-hours."]}}